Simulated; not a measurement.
{"formula": "RhP3O9", "space_group": "Cc", "property": "spontaneous polarisation and its reversal", "method": {"name": "r²SCAN, by the Berry phase along a path from a relaxed non-polar structure, at 0 K", "program": "The DFT code, with our own scripts for that structure, the path, the branch and the barrier", "known_error": "In our tests on 22 ferroelectric phases, the polarisation at 0 K was typically 28% from the one measured at finite temperature and usually too high, by half or more in all five with barriers under 5 meV per atom. At worst it was 6.6 times the measured one in SrBi₂Ta₂O₉ and 3.5 times in Sn₂P₂S₆, or 1.9 and 2.3 times other published values, which we took up only after seeing those misses. No measurement tests the barrier or the field."}, "notes": ["The polarisation is the change from the reference, a non-polar structure halfway to the reversed crystal, on the one branch that the Berry phase follows over 6 points of a path from there to the crystal, which are interpolated and not relaxed. It is the charge that this route carries, and one that moves other atoms, or turns whole molecules, can give another size or the opposite sign.", "The components add as vectors along the cell's oblique axes, and so aren't projections.", "The reference was relaxed with its symmetry held, and is given with its own axes, origin and order of sites.", "The reference is the top of the path. Another route could be easier.", "Of six far references that were found, DFT was given only the two that a learned potential, PET-OMat, chose after relaxing each itself. No value here is the potential's.", "References were sought only in the crystal's primitive cell. An antipolar order that needs a larger cell wasn't tried, and could lie far lower, even below the crystal.", "The remaining notes are on the crystal's structure and ground state.", "A crystal with this formula and space group has been made, but this one began from another, predicted structure, and needn't have the same arrangement of atoms.", "In our tests on compounds of Rh, Ir, Pd, Pt or Au with oxygen or a halogen, the gap in r²SCAN was typically 30 to 50% narrower than HSE06's, which may itself be too wide."], "caution": "Some of these results are doubtful; see the notes after them.", "structure": {"cell": {"a": 13.039, "b": 6.48, "c": 9.329, "beta": 126.49}, "sites": [["Rh", "4a", 0, 0.2409, 0], ["P", "4a", 0.1356, 0.1009, 0.8198], ["P", "4a", 0.2444, 0.45, 0.7397], ["P", "4a", 0.3629, 0.0876, 0.6782], ["O", "4a", 0.0228, 0.1119, 0.8239], ["O", "4a", 0.12, 0.0282, 0.1757], ["O", "4a", 0.1543, 0.4129, 0.0863], ["O", "4a", 0.1686, 0.3257, 0.7945], ["O", "4a", 0.2627, 0.0413, 0.0057], ["O", "4a", 0.2849, 0.2889, 0.6534], ["O", "4a", 0.3547, 0.4592, 0.4106], ["O", "4a", 0.391, 0.0232, 0.3381], ["O", "4a", 0.475, 0.1406, 0.6795]], "relaxed_in": "r²SCAN", "starting_structure": "a calculated one from the Alexandria database"}, "values": {"spontaneous_polarisation_μC_per_cm2": 0.5, "switching_barrier_upper_bound_meV_per_atom": 1.1, "polar_well_depth_upper_bound_meV_per_atom": 1.1, "ideal_switching_field_upper_bound_MV_per_cm": null, "its_components_along_the_axes_μC_per_cm2": {"a": 0.5, "c": 0.5}, "quanta_between_branches_μC_per_cm2": {"a": 65.9, "c": 47.2}, "shifts_along_the_polarisation_Å": {"Rh": 0.03, "P1": 0.03, "P2": -0.05, "P3": 0.0, "O1": 0.05, "O2": 0.11, "O3": 0.04, "O4": -0.2, "O5": 0.11, "O6": -0.22, "O7": 0.03, "O8": 0.07, "O9": 0.01}, "reference_band_gap_eV": 2.38, "reference_energy_above_the_crystal_meV_per_atom": 1.1, "reference_structure": {"space_group": "C2/c", "cell": {"a": 13.045, "b": 6.499, "c": 9.32, "beta": 126.29}, "sites": [["Rh", "4c", 0.25, 0.25, 0], ["P", "4e", 0, 0.4537, 0.25], ["P", "8f", 0.1148, 0.0949, 0.1808], ["O", "4a", 0, 0, 0], ["O", "8f", 0.0597, 0.3109, 0.1804], ["O", "8f", 0.0997, 0.4315, 0.9135], ["O", "8f", 0.1368, 0.0231, 0.8341], ["O", "8f", 0.2281, 0.1253, 0.1799]]}}, "ground_state": {"method": "r²SCAN", "program": "dft", "energy_above_hull_meV_per_atom": 18, "magnetic_order": "none"}, "notes_on_the_results": {"notes": ["Those differ slightly, which adds to the error of any difference between the runs, and can by itself fail a check.", "The shifts of the crystal's sites run from the reference to the crystal, and are measured from the mean of the O atoms. The largest shift in any direction is 0.31 Å, of O.", "No switching field is given, since the polarisation is under 1 μC/cm².", "The path has a gap at every point that was calculated.", "The search went on to far references, which take a large shear, or a shift of over 1.2 Å for some atom or 0.56 Å as a root mean square. Their paths' values are printed only for comparison, since a real crystal may well not switch by so long a route.", "A far one, in space group C2/c, lies 313 meV per atom above the crystal. It gives no firm polarisation, since on the way to it the gap closes, or falls under 0.15 eV, in r²SCAN (whose gaps are usually too narrow). Followed across the little gap that is left, its path gives a polarisation of 37.8 μC/cm² along [−0.5 0 −1] and a barrier of at most 537 meV per atom, which are too unsure to be given as values.", "A far one, in space group P-1, lies 441 meV per atom above the crystal. It gives no polarisation, since on the way to it the gap closes, or falls under 0.15 eV, in r²SCAN (whose gaps are usually too narrow).", "The remaining notes are on the crystal's structure and ground state.", "The crystal lies 18 meV per atom above another structure of this formula, one built by analogy with a form of IrP₃O₉, in space group P-1."]}, "run_times": {"this_property": ["r²SCAN relaxation, 5 runs (26 atoms): from 9 s (72 k-points, 2 steps) to 84 s (40 k-points, 24 steps) on 16 vCPUs (Intel Xeon), summing to 2.3 min.", "r²SCAN single point, 3 runs (26 atoms): from 11 s (135 k-points) to 36 s (120 k-points) on 16 vCPUs (Intel Xeon), summing to 68 s.", "r²SCAN single point with band energies, 8 runs (26 atoms): from 8 s (40 k-points, bands at 40 k-points) to 71 s (100 k-points, bands at 133 k-points) on 16 vCPUs (Intel Xeon), summing to 3.0 min.", "r²SCAN single point with Berry-phase polarisation, 22 runs (26 atoms, 5×5×5 k-mesh): 12 to 41 s each on 16 vCPUs, summing to 7.3 min.", "The learned potential PET-OMat, screening of polarisation-switching paths (26 atoms, 6 paths): 1.9 min on 4 vCPUs (AMD EPYC).", "r²SCAN single point with Berry-phase polarisation (26 atoms, 5×5×5 k-mesh): 1.7 min on 16 vCPUs (Intel Xeon).", "r²SCAN single point with Berry-phase polarisation, stopped by an error, 2 runs (26 atoms, 5×5×5 k-mesh): 61 to 78 s each on 16 vCPUs (Intel Xeon).", "Together these used 4.9 vCPU-hours."]}}